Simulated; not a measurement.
{"formula": "Nb2Rh2InSb", "space_group": "I-42d", "property": "dielectric response", "method": {"name": "r²SCAN perturbation theory, at 0 K", "program": "dft"}, "notes": ["In our tests on crystals that have gaps under 1.5 eV and no Pb or Bi, the electronic permittivity was up to 40% off.", "The indices and the reflectance, at normal incidence, hold well below the gap and above the vibrations, and the polarisability is by Clausius and Mossotti's relation. A single permittivity is a mean over directions, and the single index and the reflectance follow from the mean electronic permittivity. The principal indices are listed lowest first, and the birefringence is their spread.", "Tensors have x along a and y in the plane of a and b, and a Born tensor is that of the atom at its site's listed position, with a row for each direction of the field.", "The listed frequencies are harmonic, at Γ and transverse, with each degenerate set given once. Stability away from Γ wasn't calculated.", "The static permittivity is for a cell that keeps its shape, so it leaves out any part from a piezoelectric strain.", "The values leave out spin–orbit coupling.", "The remaining notes are on the crystal's structure and ground state.", "In an intermetallic compound, boride, carbide or silicide of a transition metal, the gap in r²SCAN can be too wide as well as too narrow."], "caution": "Some of these results are doubtful; see the notes after them.", "values": {"static_permittivity": 32.6, "electronic_permittivity": 22.6, "ionic_permittivity": 9.92, "refractive_index": 4.76, "principal_refractive_indices": [4.72, 4.777, 4.777], "birefringence": 0.058, "reflectance_below_the_gap": 0.426, "electronic_polarisability_Å3_per_formula_unit": 24.6, "static_permittivity_tensor": [[32.9, 0, 0], [0, 32.9, 0], [0, 0, 31.9]], "electronic_permittivity_tensor": [[22.8, 0, 0], [0, 22.8, 0], [0, 0, 22.3]], "born_charges_e": [{"site": "Nb", "mean": 4.36, "tensor": [[4.57, 0.35, 0], [0.53, 4.21, 0], [0, 0, 4.31]]}, {"site": "Rh", "mean": -5.74, "tensor": [[-5.77, 0, 0], [0, -5.71, 0.04], [0, -0.32, -5.72]]}, {"site": "In", "mean": 0.98, "tensor": [[0.99, 0.1, 0], [-0.1, 0.99, 0], [0, 0, 0.94]]}, {"site": "Sb", "mean": 1.77, "tensor": [[1.71, -0.19, 0], [0.19, 1.71, 0], [0, 0, 1.88]]}], "infrared_active_frequencies_cm-1": [97, 100, 122, 126, 164, 177, 184, 185, 215, 219, 222, 226, 232, 236], "permittivity_that_each_adds": [0.01, 0.02, 0.06, 0.02, 0.0, 0.01, 0.77, 0.31, 3.84, 2.21, 1.48, 0.66, 0.02, 0.49], "other_optical_frequencies_cm-1": [119, 129, 180, 181, 192, 192, 218, 221, 229], "highest_polar_longitudinal_frequency_cm-1": 261}, "structure": {"cell": {"a": 6.16, "c": 12.345}, "sites": [["Nb", "8c", 0, 0, 0.2467], ["Rh", "8d", 0.2591, 0.25, 0.125], ["In", "4a", 0, 0, 0], ["Sb", "4b", 0, 0, 0.5]], "relaxed_in": "r²SCAN", "starting_structure": "a calculated one from the Open Quantum Materials Database"}, "ground_state": {"method": "r²SCAN", "program": "dft", "energy_above_hull_meV_per_atom": 0, "magnetic_order": "none"}, "notes_on_the_results": {"notes": ["The k-mesh may be coarse for the vibrations. It wasn't refined further, since a small error in their forces would change the static permittivity by under 4%.", "The least direct gap is only 0.48 eV in r²SCAN, whose gaps are usually too narrow, so the electronic permittivity and the figures that grow with it may be too large. In our tests r²SCAN's ε∞ was 7% above measurement in GaAs, but 29% in Cu₂O, whose band edge has d states.", "Of the 9.92 that the ions add to the mean permittivity, 3.84 comes from the vibration at 215 cm⁻¹ (kinetic energy 43% Rh, 35% Nb and 21% In), 2.21 from that at 219 cm⁻¹ (71% Rh, 17% Nb and 12% In) and 1.48 from that at 222 cm⁻¹ (37% Rh, 32% Nb, 20% In and 12% Sb). The lowest vibration that adds 0.1 or more is at 184 cm⁻¹ (53% Nb, 29% In and 19% Sb), and adds 0.77. The polar vibrations' mean frequency, weighted by what each adds and taken over inverse squares, is 214 cm⁻¹.", "The lowest optical vibration's kinetic energy is 45% Sb, 34% Rh, 11% In and 10% Nb, and the highest one's 54% Nb, 30% Sb and 14% Rh."], "on_the_method": {"known_error": "In our tests against measurements, in r²SCAN, electronic permittivities over 5, in transition metals' compounds, were typically 16% too high (12 crystals), and static ones from 20 to 40 were 16% off (20, mostly measured at room temperature)."}}, "run_times": {"this_property": ["r²SCAN DFPT Γ-point phonons, permittivity and Born charges with their ground state (12 atoms, 200 k-points, further k-points of its own for the field's response): 2.5 min on 16 vCPUs (Intel Xeon)."]}}